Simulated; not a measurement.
{"formula": "TiV2C2", "space_group": "R-3m", "property": "orbital make-up of the electronic states", "method": {"name": "r²SCAN, with Löwdin's projections of the states", "program": "our DFT code", "known_error": "In our tests on 61 crystals, our DFT code and VASP agreed within 0.05 eV on a centre and 1 point on a share nine times in ten, but another choice of orbitals often changes a share by 10 to 60% of itself, and typically moves a centre by 0.1 eV, or by 0.3 for an early metal's d and 0.7 for a metal's p."}, "notes": ["Our DFT code projects the states on free atoms' orbitals, made orthogonal by Löwdin's method, and our own script averages over energy, so counts and shares are approximate.", "A shell's centre is the mean energy of the middle 80% of its filled states, over all its element's atoms, and its marks are the means around their 10% and 90% points. Its count includes its share of the bonds, so a formally empty shell has one too.", "Energies are from the Fermi level, and states are counted down to −17 eV. A shell may have gaps between its marks, so its centre is a mean and needn't be a level. Weight in a distant band can pull a mark far out, and the centre too.", "Densities of states are of both spins, and are converged to about 5%, except beside narrow peaks and in dips. Those at the Fermi level are averaged over about 0.1 eV, so beside a steep edge they take in its tail.", "The rest of the states lies in shells that aren't named, such as most elements' outer s, or in no orbital, as between the atoms. Most metals' empty p shells aren't projected on, so their neighbours' counts and shares take in part of that weight."], "structure": {"cell": {"a": 2.957, "c": 20.929}, "sites": [["Ti", "3a", 0, 0, 0], ["V", "6c", 0, 0, 0.2199], ["C", "6c", 0, 0, 0.3965]], "relaxed_in": "r²SCAN", "starting_structure": "a calculated one from the Alexandria database"}, "values": {"filled_shells": {"Ti 3d": {"electrons_per_atom": 2.8, "centre_eV": null, "lower_mark_eV": null, "upper_mark_eV": -0.9}, "V 3d": {"electrons_per_atom": 3.8, "centre_eV": -2.45, "lower_mark_eV": -5.9, "upper_mark_eV": -0.6}, "C 2p": {"electrons_per_atom": 3.3, "centre_eV": -4.08, "lower_mark_eV": -5.7, "upper_mark_eV": -2.6}}, "states_at_the_fermi_level_per_eV_per_atom": 0.29, "mean_states_per_eV_per_atom_in_ranges_from_the_fermi_level": {"−1.5 to 0 eV": 0.49, "−0.3 to 0 eV": 0.2, "0 to 0.3 eV": 0.45, "0 to 1.5 eV": 0.69}, "shares_at_the_fermi_level_percent": {"V 3d": 71, "Ti 3d": 21, "C 2p": 6, "the rest": 3}, "states_at_the_fermi_level_per_eV_per_atom_of_its_element": {"Ti 3d": 0.31, "V 3d": 0.52, "C 2p": 0.042}}, "ground_state": {"method": "r²SCAN", "program": "our DFT code", "energy_above_hull_meV_per_atom": 8, "magnetic_order": "none"}, "notes_on_the_results": {"notes": ["Part of Ti 3d lies far down, among the s bands, which pull its lower mark down to −8.8 eV, and can pull its centre too, which comes out at −3.39 eV, so neither is given as a value.", "Within 1.5 eV of the Fermi level the density of states, per eV and atom and averaged over about 0.1 eV, is highest (1.19) at the lower end of that range. Within 1.5 eV of the Fermi level it is lowest (0.19) at −0.20 eV."]}, "run_times": {"this_property": ["Our DFT code, r²SCAN single point with density of states (5 atoms, 14×14×14 k-mesh, 26×26×26 k-mesh for the density of states): 18 s on 16 vCPUs (AMD EPYC)."]}}